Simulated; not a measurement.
{"formula": "Ba3AlS4Br", "space_group": "Pnma", "property": "band gap under pressure", "method": {"name": "r²SCAN+rVV10, from cells of slightly less and more volume with the shape and atoms relaxed, at 0 K", "program": "dft", "known_error": "In our tests of r²SCAN on nine mostly stiff crystals without moments, the gap's dE/d ln V was on average 1.0 eV from the measured one and its dE/dP 7 meV per GPa, though a soft crystal's error per GPa can be many times that."}, "notes": ["The remaining notes are on the crystal's structure and ground state.", "The gap in r²SCAN+rVV10 is typically 20 to 30% too narrow, by our tests."], "caution": "Some of these results are doubtful; see the notes after them.", "structure": {"cell": {"a": 12.35, "b": 9.621, "c": 8.473}, "sites": [["Ba", "4c", 0.0261, 0.25, 0.0864], ["Ba", "8d", 0.164, 0.0213, 0.5897], ["Al", "4c", 0.3945, 0.25, 0.8102], ["S", "4c", 0.2167, 0.25, 0.8621], ["S", "4c", 0.4915, 0.25, 0.0338], ["S", "8d", 0.0714, 0.5514, 0.1881], ["Br", "4c", 0.2673, 0.25, 0.33]], "relaxed_in": "r²SCAN+rVV10", "starting_structure": "a measured one from the Crystallography Open Database"}, "values": {"gap_slope_with_pressure_meV_per_GPa": 16.8, "gap_slope_with_log_volume_eV": -0.75, "least_direct_gap_slope_with_log_volume_eV": -0.96, "hydrostatic_bulk_modulus_GPa": 44.8}, "ground_state": {"method": "r²SCAN+rVV10", "program": "dft", "energy_above_hull_meV_per_atom": 0, "band_gap_eV": 3.51, "magnetic_order": "none"}, "notes_on_the_results": {"notes": ["With 2% less and more volume (steps of 0.02 in ln V), and the shape and atoms relaxed, the pressure changes by +0.94 and −0.85 GPa, which is a bulk modulus of 44.8 GPa. Each 1% of volume changes a by 0.37%, b by 0.20% and c by 0.43%.", "The r²SCAN+rVV10 gap changes by +15 meV when squeezed and by −16 meV when stretched, so dE/d ln V is −0.75 eV and dE/dP is 16.8 meV per GPa.", "The least direct gap changes by +19 meV when squeezed and by −20 meV when stretched, so its dE/d ln V is −0.96 eV and its dE/dP is 21.4 meV per GPa.", "A slope of under 1 eV in the volume is within the method's error, so even its sign is unsure."]}, "run_times": {"this_property": ["r²SCAN+rVV10 relaxation in a fixed cell, 6 runs (36 atoms, 54 k-points): from 11 s (1 step) to 65 s (5 steps) on 16 vCPUs, summing to 3.3 min.", "r²SCAN+rVV10 single point with band energies, 3 runs (36 atoms, 12 k-points, bands at 21 k-points): 24 to 29 s each on 16 vCPUs (Intel Xeon), summing to 81 s.", "Together these used 75 vCPU-minutes."]}}